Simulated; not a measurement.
{"formula": "Pt5SiBi", "space_group": "P4/mmm", "property": "relaxed structure and formation energy", "method": {"name": "r²SCAN", "program": "dft", "known_error": "On alloys and other crystals with few anions or none in our tests, it missed measured formation enthalpies by 0.05 eV per atom and volumes by 1.5% on average. Its competing phases and elements may have used any of our builds. Put on one zero, their energies agreed within 0.13 meV per atom in nine of ten, but about one magnetic run in fifty ended in another state."}, "notes": ["A learned potential took the relaxation's first steps, and DFT finished it. No distortion of lower symmetry was looked for, except any that an order of spins or orbitals brings, so the crystal may be unstable against one.", "The values with spin–orbit coupling rest on a further run, with no atom moved. All the others leave it out. In our tests on four compounds of Pb, formation energies lay 0.12 eV per atom below measured enthalpies on average without the coupling, and 0.03 below with it.", "The hull is built from a list of measured and predicted phases of these elements, in the same method. Most of those were relaxed by a learned potential and then loosely by DFT, which in a few left the potential's cell as it was.", "In our tests the cohesive energies of 22 transition metals missed by 0.4 eV per atom on average, and a compound carries its elements' errors in proportion.", "Without spin–orbit coupling, which lowers free atoms of Tl, Pb, Bi and Po, the cohesive energy is too high.", "The states at the Fermi level are averaged over about 0.1 eV.", "A label such as Pt1 counts that element's sites, in the structure's order.", "The formation energy is relative to fcc Pt, diamond Si and rhombohedral Bi.", "Our list of phases has no other structure of this formula, so none was compared."], "caution": "Some of these results are doubtful; see the notes after them.", "structure": {"cell": {"a": 3.988, "c": 7.38}, "sites": [["Pt", "1a", 0, 0, 0], ["Pt", "4i", 0, 0.5, 0.3065], ["Si", "1b", 0, 0, 0.5], ["Bi", "1c", 0.5, 0.5, 0]], "relaxed_in": "r²SCAN", "before_relaxation": {"source": "a calculated one from the Alexandria database", "space_group": "P4/mmm", "cell": {"a": 4.028, "c": 7.413}, "sites": [["Pt", "1a", 0, 0, 0], ["Pt", "4i", 0, 0.5, 0.3062], ["Si", "1b", 0, 0, 0.5], ["Bi", "1c", 0.5, 0.5, 0]]}}, "values": {"formation_energy_eV_per_atom": -0.352, "energy_above_hull_meV_per_atom": 72, "cohesive_energy_eV_per_atom": 5.4, "band_gap_eV": 0.0, "states_at_fermi_level_per_eV_per_atom": 0.5, "unenhanced_sommerfeld_coefficient_mJ_per_K2_per_mol_of_atoms": 1.17, "density_g_per_cm3": 17.16, "volume_Å3_per_atom": 16.76, "magnetic_order": "none", "formation_energy_with_spin_orbit_eV_per_atom": -0.262, "band_gap_with_spin_orbit_eV": 0.0, "states_at_fermi_level_with_spin_orbit_per_eV_per_atom": 0.52, "dimensions_of_bonding": 3, "is_polar": false, "nearest_neighbours_Å": {"Pt–Si": 2.45, "Pt–Bi": 2.82}, "neighbours": {"Pt1": "4 Bi at 2.82 Å and 8 Pt at 3.02 Å [cuboctahedron]", "Pt2": "2 Si at 2.45 Å (109° apart), 7 Pt (4 at 2.82, 1 at 2.86 and 2 at 3.02 Å) and 2 Bi at 3.02 Å", "Si": "8 Pt at 2.45 Å [cube]", "Bi": "12 Pt (4 at 2.82 and 8 at 3.02 Å) [cuboctahedron]"}, "shortest_distances_of_other_pairs_Å": {"Si–Si": 3.99, "Bi–Bi": 3.99}, "lowest_mixture_of_other_formulas": [{"formula": "Pt5Si2", "space_group": "I4/m", "share_of_atoms": 0.5, "formation_energy_eV_per_atom": -0.69, "structure_is_from": "our own calculations"}, {"formula": "PtBi", "space_group": "P6_3/mmc", "share_of_atoms": 0.286, "formation_energy_eV_per_atom": -0.277, "structure_is_from": "the Materials Project"}, {"formula": "Pt", "share_of_atoms": 0.214}], "energy_above_that_mixture_meV_per_atom": 72}, "notes_on_the_results": {"notes": ["In a separate calculation of its elastic constants at 0 K, a strain lowered the structure's energy, so it came out mechanically unstable. These values are for it undistorted.", "The relaxed crystal is itself among the listed phases, one built by analogy.", "No lower state came from starting with parallel spins."]}, "run_times": {"relaxation_and_ground_state": ["The learned potential PET-MAD, first guess at the structure, which DFT may not use (7 atoms): 14 s on 4 vCPUs (AMD EPYC).", "r²SCAN single point, 5 runs (7 atoms): from 9 s (294 k-points, light settings) to 12 s (294 k-points, spin-polarised, light settings) on 4 vCPUs (AMD EPYC), summing to 55 s.", "r²SCAN relaxation (7 atoms, 405 k-points, 5 steps): 16 s on 4 vCPUs (AMD EPYC).", "r²SCAN single point with band energies (7 atoms, 384 k-points, bands at 175 k-points): 20 s on 4 vCPUs (AMD EPYC).", "r²SCAN single point with density of states (7 atoms, 144 k-points, 1,152-point k-mesh for the density of states): 13 s on 4 vCPUs (AMD EPYC).", "r²SCAN+SOC single point with density of states (7 atoms, 144 k-points, 1,152-point k-mesh for the density of states): 12 s on 16 vCPUs (AMD EPYC).", "Together these used 11 vCPU-minutes."]}}